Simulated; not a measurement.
{"formula": "Mn2CoRh", "space_group": "Imm2", "property": "relaxed structure and formation energy", "method": {"name": "r²SCAN", "program": "dft", "known_error": "On magnetic metals in our tests, it missed measured formation enthalpies by 0.08 eV per atom and volumes by 2% on average. Its competing phases and elements may have used any of our builds. Put on one zero, their energies agreed within 0.13 meV per atom in nine of ten, but about one magnetic run in fifty ended in another state."}, "notes": ["A learned potential took the relaxation's first steps, and DFT finished it. No distortion of lower symmetry was looked for, except any that an order of spins or orbitals brings, so the crystal may be unstable against one.", "The hull is built from a list of measured and predicted phases of these elements, in the same method. Most of those were relaxed by a learned potential and then loosely by DFT, which in a few left the potential's cell as it was.", "In our tests the cohesive energies of 22 transition metals missed by 0.4 eV per atom on average, and a compound carries its elements' errors in proportion.", "The states at the Fermi level are averaged over about 0.1 eV.", "A label such as Mn1 counts that element's sites, in the structure's order.", "The formation energy is relative to antiferromagnetic δ-Mn (lower in r²SCAN than its usual form), ferromagnetic fcc Co (lower in r²SCAN than its usual form) and fcc Rh.", "r²SCAN puts the magnetic metals Cr, Fe and Co too low in energy beside many of their compounds, so one that has been made can seem unstable, most of all where that element is among its competing phases. In our tests, the formation energies of CoSb, Co₂P, Zr₂Co, HfCo₂, FeGe, FeSi and Cr₃Si lay about 0.1 to 0.2 eV per atom above measured ones, but those of Pt's alloys with Cr or Fe (CrPt₃, FePt, FePt₃ and Fe₃Pt) lay about as far below.", "r²SCAN can give a metal moments that are too large, or that the real one lacks, and can choose the wrong order.", "r²SCAN's large moments on Mn made several metals' volumes over 5% too large in our tests."], "values": {"formation_energy_eV_per_atom": -0.23, "energy_above_hull_meV_per_atom": 78, "cohesive_energy_eV_per_atom": 4.39, "band_gap_eV": 0.0, "states_at_fermi_level_per_eV_per_atom": 0.56, "unenhanced_sommerfeld_coefficient_mJ_per_K2_per_mol_of_atoms": 1.32, "density_g_per_cm3": 8.55, "volume_Å3_per_atom": 13.2, "magnetic_order": "antiferromagnetic", "kind_of_order_is_decided_in_this_method": true, "net_moment_μB_per_formula_unit": 0.0, "dimensions_of_bonding": 3, "is_polar": true, "nearest_neighbours_Å": {"Mn–Co": 2.52, "Co–Rh": 2.56}, "neighbours": {"Mn1": "4 Co at 2.57 Å, 4 Mn (2 at 2.64 and 2 at 2.87 Å) and 4 Rh (2 at 2.65 and 2 at 2.87 Å)", "Mn2": "4 Co (2 at 2.52 and 2 at 2.99 Å), 4 Rh at 2.57 Å and 4 Mn (2 at 2.64 and 2 at 2.87 Å)", "Co": "8 Mn (2 at 2.52, 4 at 2.57 and 2 at 2.99 Å) and 4 Rh (2 at 2.56 and 2 at 2.95 Å)", "Rh": "4 Co (2 at 2.56 and 2 at 2.95 Å), 8 Mn (4 at 2.57, 2 at 2.65 and 2 at 2.87 Å) and 2 Rh at 3.09 Å"}, "shortest_distances_of_other_pairs_Å": {"Co–Co": 3.09}, "lowest_mixture_of_other_formulas": [{"formula": "MnCo2", "space_group": "Cmmm", "share_of_atoms": 0.375, "formation_energy_eV_per_atom": -0.151, "structure_is_from": "our own calculations"}, {"formula": "Mn2Rh", "space_group": "Cmcm", "share_of_atoms": 0.375, "formation_energy_eV_per_atom": -0.39, "structure_is_from": "Alexandria"}, {"formula": "MnRh", "space_group": "Pm-3m", "share_of_atoms": 0.25, "formation_energy_eV_per_atom": -0.42, "structure_is_from": "the Materials Project"}], "energy_above_that_mixture_meV_per_atom": 78}, "structure": {"cell": {"a": 3.095, "b": 4.103, "c": 8.315}, "sites": [["Mn", "2a", 0, 0, 0], ["Mn", "2b", 0, 0.5, 0.2421], ["Co", "2a", 0, 0, 0.5032], ["Rh", "2b", 0, 0.5, 0.7585]], "relaxed_in": "r²SCAN", "before_relaxation": {"source": "a calculated one from the Alexandria database", "space_group": "I-4m2", "cell": {"a": 3.655, "c": 7.464}, "sites": [["Mn", "2a", 0, 0, 0], ["Mn", "2c", 0, 0.5, 0.25], ["Co", "2b", 0, 0, 0.5], ["Rh", "2d", 0, 0.5, 0.75]]}}, "notes_on_the_results": {"notes": ["The crystal's relaxation began in space group I-4m2 with 4 atoms in the primitive cell, and didn't keep that symmetry.", "Another structure of this formula, one built by analogy with a form of Mn₂RhIr, in space group Fm-3m, lies 3 meV per atom above the crystal, which counts as a tie, and its volume is about 3% smaller."]}, "run_times": {"relaxation_and_ground_state": ["The learned potential PET-OMat, first guess at the structure, which DFT may not use (4 atoms): 11 s on 4 vCPUs (AMD EPYC).", "r²SCAN single point, 17 runs (spin-polarised): from 7 s (4 atoms, 864 k-points, light settings) to 41 s (8 atoms, 432 k-points, light settings) on 4 vCPUs, summing to 4.2 min.", "r²SCAN single point, 9 runs (8 atoms, spin-polarised): from 11 s to 23 s (both of those: 512 k-points, light settings) on 16 vCPUs (AMD EPYC), summing to 2.5 min.", "r²SCAN relaxation, 6 runs (4 atoms, 800 k-points, spin-polarised): from 9 s (2 steps) to 29 s (7 steps) on 4 vCPUs, summing to 2.1 min.", "r²SCAN relaxation, 6 runs (spin-polarised): from 14 s (8 atoms, 378 k-points, 5 steps) to 38 s (8 atoms, 384 k-points, 10 steps) on 16 vCPUs (AMD EPYC), summing to 2.4 min.", "r²SCAN single point with band energies (8 atoms, 768 k-points, bands at 353 k-points, spin-polarised): 24 s on 16 vCPUs (AMD EPYC).", "Together these used 1.9 vCPU-hours."]}}